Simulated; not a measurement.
{"formula": "OsSbSe", "space_group": "P2_1/c", "property": "point defect", "of": {"defect": "Cl on Se's site"}, "method": {"name": "HSE06 supercell at one k-point, with the atoms held where r²SCAN left them after a search in PBEsol, and corrected for its size", "program": "VASP 6.6.1, with our DFT code for the band gap and the permittivities, and pydefect 0.10.1 for the correction"}, "notes": ["Charges from +1 to −3 were calculated, in a supercell of 48 atoms whose images lie 9.5 Å apart. There, at one mean-value k-point, away from Γ, VASP relaxed 19 defect structures with PBEsol, and then, with r²SCAN, the best at each charge that the defect held. A relaxation stops, often at its first step in the second functional, once it is predicted to gain under 4 meV more in the first or 8 meV in the second, and that gain is counted. One that runs out of steps may have up to 50 meV left. The size correction (after Kumagai and Oba) uses a static permittivity of 24 to 26 by axis.", "Only the nearest neighbours are listed, so longer bonds may be left out.", "The remaining notes are on the crystal's structure and ground state.", "The gap in r²SCAN is typically 20 to 30% too narrow, by our tests.", "With spin–orbit coupling a gap in r²SCAN is usually too narrow, so it needn't be nearer the real one than the gap without."], "caution": "Some of these results are doubtful; see the notes after them.", "structure": {"cell": {"a": 6.414, "b": 6.338, "c": 6.454, "beta": 112.8}, "sites": [["Os", "4e", 0.2131, 0.0053, 0.2001], ["Sb", "4e", 0.3553, 0.635, 0.121], ["Se", "4e", 0.1502, 0.1331, 0.8175]], "relaxed_in": "r²SCAN", "starting_structure": "a calculated one from the Materials Project"}, "values": {"host_band_gap_eV": 1.79, "stable_charges": [1, 0, -1], "further_charges_may_be_stable": true, "transition_levels": [{"charges": "+1/0", "above_valence_band_eV": 0.98, "below_conduction_band_eV": 0.81}, {"charges": "0/-1", "above_valence_band_eV": 1.16, "below_conduction_band_eV": 0.63}]}, "ground_state": {"method": "r²SCAN", "program": "our DFT code", "energy_above_hull_meV_per_atom": 0, "magnetic_order": "none"}, "notes_on_the_results": {"notes": ["VASP then ran HSE06 on five of the defect's structures and on the perfect cell, with the atoms held. Those are the states that were stable in r²SCAN or might become so, and the hybrid hasn't tested any other charge. The valence-band top is the perfect cell's highest level, moved by r²SCAN's step from its k-point to the true top, and the gap of 1.8 eV is HSE06's by our DFT code. These values leave out spin–orbit coupling, which narrows the ground state's gap by 0.12 eV.", "A carrier is widely spread in the hybrid. In so small a cell its exchange with itself and the size correction then make its level too deep, so that isn't settled.", "A charge of −2 isn't counted, since its last carriers are probably the band's own, which only so small a cell holds near the defect.", "As the Fermi level rises through the gap, the defect's charge seems to go from +1 to 0, then −1, then −2. (+1/0) lies 0.98 eV above the valence-band top and 0.81 eV below the conduction-band bottom. (0/−1) lies 1.16 eV above the valence-band top and 0.63 eV below the conduction-band bottom. (−1/−2) isn't settled, and came out 1.77 eV above the valence-band top and 0.02 eV below the conduction-band bottom.", "Counting from the valence-band top, the study from r²SCAN's energies, in the same gap, has (+1/0) at 1.05 eV; (0/−1) at 1.23 eV.", "At a charge of +1, it has 3 Os at 2.40 to 2.50 Å and 1 Sb at 2.92 Å, where Se had 3 Os at 2.45 to 2.50 Å and 1 Sb at 2.74 Å. At a charge of 0, with one unpaired electron and 69% of the atoms' spin on two Os, it has 3 Os at 2.50 to 2.59 Å and 1 Sb at 2.86 Å, where Se had 3 Os at 2.45 to 2.50 Å and 1 Sb at 2.74 Å. At a charge of −1, it has 3 Os at 2.52 to 2.71 Å and 1 Sb at 2.80 Å, where Se had 3 Os at 2.45 to 2.50 Å and 1 Sb at 2.74 Å. At a charge of −2, with one unpaired electron and 47% of the atoms' spin on one Sb and two Os, it has 3 Os at 2.52 to 2.69 Å and 1 Sb at 2.86 Å, where Se had 3 Os at 2.45 to 2.50 Å and 1 Sb at 2.74 Å.", "At a charge of −2 a carrier has a wide orbital, which in so small a cell gains up to 0.14 eV too much by exchange with itself, so it may be bound that much less.", "That near the conduction-band bottom, and at so high a charge, (−1/−2) may not lie in the gap at all, given the error of the correction for the cell's size.", "The charge 0 is stable by only 0.09 eV, which is within this method's error, so it may not be stable at all."], "on_the_method": {"known_error": "Twenty donors' levels were 0.13 eV from measured ones on average, but the eight deeper than 0.1 eV were 0.3 off and the worst 1.2."}}, "run_times": {"this_property": ["Our DFT code, r²SCAN single point (12 atoms, 40 k-points): 10 s on 4 vCPUs (Intel Xeon).", "Our DFT code, HSE06 single point with band energies (12 atoms, 72 k-points, bands at 7 k-points): 4.8 min on 16 vCPUs (Intel Xeon).", "Our DFT code, r²SCAN single point with band energies (12 atoms, 80 k-points, bands at 4 k-points): 17 s on 4 vCPUs (Intel Xeon).", "Our DFT code, r²SCAN DFPT Γ-point phonons, permittivity and Born charges with their ground state (12 atoms, 96 k-points, further k-points of its own for the field's response): 1.8 min on 16 vCPUs (Intel Xeon).", "pydefect, finite-size charge corrections, 25 runs: 2 to 3 s each on 4 vCPUs, summing to 59 s.", "Its runs, timed or not, include those on the perfect crystal, and the semilocal search for the defect's structures."]}}